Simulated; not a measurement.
{"formula": "TmScO2Te", "space_group": "P2_1/m", "property": "electric field gradients and quadrupole couplings", "method": {"name": "r²SCAN", "program": "our DFT code", "known_error": "In our tests on 74 crystals, 83 quadrupole couplings of various elements lay typically 10% from the measured ones, and within 25% four times in five, though small ones can be far off."}, "notes": ["The gradients are for atoms at rest. Vzz is the tensor's principal value of largest size. A coupling is the size of eQVzz/h, for the isotope's tabulated quadrupole moment Q (Stone, IAEA, INDC(NDS)-0833, 2021). A site's number counts its element's sites in the structure's order.", "Spin–orbit coupling is left out, which can move the gradients at and beside Te. In our tests it moved some heavy elements' by next to nothing, and Bi's in Bi₂Se₃ by over half.", "Any hyperfine field from the 4f moments of Tm is left out.", "The remaining notes are on the crystal's structure and ground state.", "Tm is calculated as trivalent, with its 4f electrons held in the core, so their moment and levels are left out. Its PAW file is pslibrary's, regenerated with an added f projector that was set by agreement with VASP.", "Tm's empty 4f level may really lie below the conduction band, and narrow the gap.", "The gap in r²SCAN is typically 20 to 30% too narrow, by our tests.", "With spin–orbit coupling a gap in r²SCAN is usually too narrow, so it needn't be nearer the real one than the gap without.", "The ground state's values with spin–orbit coupling are our DFT code's without it, plus the changes that VASP finds in r²SCAN, since our DFT code can't add it with our PAW files that hold 4f electrons in the core."], "caution": "The crystal's structure or ground state is in some doubt; see the notes after the results.", "values": {"sites": {"Tm": {"Vzz_1e21_V_per_m2": null}, "Sc": {"Vzz_1e21_V_per_m2": 3.74, "asymmetry": 0.75, "Vzz_axis": "at 69° to its shortest bond (to O)", "isotope": "45Sc", "quadrupole_coupling_size_MHz": 19.9, "highest_NQR_line_MHz": 4.01}, "O1": {"Vzz_1e21_V_per_m2": 0.98, "asymmetry": 0.49, "isotope": "17O", "quadrupole_coupling_size_MHz": 0.607, "highest_NQR_line_MHz": 0.174}, "O2": {"Vzz_1e21_V_per_m2": -0.96, "asymmetry": 0.18, "isotope": "17O", "quadrupole_coupling_size_MHz": 0.596, "highest_NQR_line_MHz": 0.178}, "Te": {"Vzz_1e21_V_per_m2": -4.72, "asymmetry": 0.45}}}, "structure": {"cell": {"a": 6.556, "b": 3.947, "c": 7.372, "beta": 107.6}, "sites": [["Tm", "2e", 0.1721, 0.25, 0.4249], ["Sc", "2e", 0.1462, 0.25, 0.9128], ["O", "2e", 0.9805, 0.25, 0.6275], ["O", "2e", 0.9848, 0.25, 0.1134], ["Te", "2e", 0.5423, 0.25, 0.2489]], "relaxed_in": "r²SCAN", "starting_structure": "a calculated one from the Alexandria database"}, "ground_state": {"method": "r²SCAN", "program": "our DFT code", "energy_above_hull_meV_per_atom": 0, "magnetic_order_without_4f_moments": "none"}, "notes_on_the_results": {"notes": ["In 10²¹ V/m², Vzz comes out as +12.8 (asymmetry 0.47) at Tm. That isn't given as a value, since the 4f electrons are frozen as a round shell, which leaves out their own gradient.", "The remaining notes are on the crystal's structure and ground state.", "The ground state's band edges weren't searched for again with spin–orbit coupling, so its gap with that may be too wide."]}, "run_times": {"this_property": ["Our DFT code, r²SCAN single point with electric field gradients (10 atoms, 210 k-points): 25 s on 4 vCPUs (Intel Xeon)."]}}